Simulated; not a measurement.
{"subject": "A step of wet etching: the In–As bond of InCl₂(H₂O)–AsH₂, attacked in water by HBr, with 3 further water molecules", "context": "The cluster is a free molecule that stands for one site of InAs, with no lattice to hold it. A metal starts with at most four neighbours here, fewer than it has in many solids, and so may react far more easily than its film. Its levels include its uptake of water, which is taken to be fast, so they aren't like for like with a nonmetal's. It can take up only the case's own few waters, which it shares with any second metal, so it may still have too few. The etchant is met in hydrobromic acid. Clusters and etchants are crossed systematically, so this needn't be a workable etch, and one step's rate isn't a film's etch rate.", "cluster_smiles": "[OH2]->[In:1]([Cl])([Cl])[AsH2:2]", "etchant_smiles": "[BrH:3]", "numbered_atoms": "1 is the centre, 2 leaves it, and 3 or an atom like it attacks. Protons on N, O, S and halogens are free to move, so the names are of the starting forms.", "total_charge": 0, "method": {"search": "A learned potential (OrbMol-v2), with a correction for the solvent that we fitted to DFT, searched at random for the complexes, intermediates and saddles, with protons passing directly or by way of the other molecules. It kept only paths on which the named etchant breaks the named bond, though a water may bind the centre too, and which leave the cluster's other bonds whole. So an attack by another of the molecules, on another bond or on a capping group may be faster. Most of that search ran on a quicker network that we taught to copy the potential, which then refined the lowest. A second search tried more of the waters on each metal, and other ways of sharing them and their protons, at the minima and saddles of the likelier paths, and a third did so again at those that then seemed to decide the barrier. DFT converged those that seemed clearly lower, and ωB97M-V chose among them. B3LYP-D4 binds each of a metal's ligands about 10 kJ/mol more weakly than ωB97M-V. That, and its liking for H₃O⁺, were then allowed for in choosing those forms, the paths and the side wells. All structures are closed shells, so no path by way of radicals, or of the solid's own electrons and holes, was searched.", "structures_and_vibrations": "B3LYP-D4 in PySCF, in a C-PCM continuum of water with SMD's radii (but at least 2 Å for metals), then converged the lowest candidates, followed each saddle downhill to both its ends by relaxations in short steps, and gave the vibrations, by differences of its forces. Its basis is def2-SVP on H to F, and def2-TZVP on heavier atoms without the main groups' f functions, with diffuse functions on N, chalcogens and halogens. Every structure, vibration and energy here is from DFT or beyond. ", "energies": "Final energies are single points by PySCF, in the def2-TZVPD basis with density fitting, in SMD's continuum of water at 25 °C, with SMD18's radii for Br and I and at least 2 Å for each metal. Elements past Kr have def2's scalar-relativistic core potentials, and there is no other relativity, no spin–orbit coupling and no counterpoise correction. The second continuum is C-PCM, with 1.2 times the van der Waals radii (1.32 Å for H, and at least 2.4 Å for metals) and no surface tensions. The values in a vacuum are on the same structures. There most ions with two or more negative charges don't bind their last electrons, which only the basis holds in. CCSD(T) is a composite estimate of its basis limit in a vacuum, with ωB97M-V's solvation energy added: Hartree–Fock in quadruple zeta, MP2's correlation extrapolated from triple and quadruple zeta (both by PySCF), and Psi4's DLPNO-CCSD(T) less its local MP2 in triple zeta, with its normal cut-offs, but for a tight one on pairs and looser ones on triples. The bases are jun-cc-pV(n+d)Z for H, B to F and Al to Cl, cc-pwCVnZ for the d block, and aug-cc-pwCVnZ less its highest diffuse shell for the heavier p block, with core potentials from Cu on. The d block's outer cores and the heavier p block's d shells are correlated, and other cores are frozen. On 14 small reactions of ours, the local approximation was 0.014 eV (0.6% of their mean size) from canonical CCSD(T) on average, and at most 0.04 eV (3%), and bound every complex a little too weakly.", "charges_and_bond_orders": "Charges, Wiberg's bond orders (both in intrinsic atomic orbitals) and frontier levels are ωB97M-V's in SMD. Atoms are numbered by their lines in that point's own structure, and angles are in degrees.", "free_energies": "A free energy adds to each method's energy the zero-point and thermal terms of a rigid rotor and harmonic oscillator, with Grimme's free-rotor entropy for soft modes, at 1 mol/L. Each state is the lowest arrangement that was found for it, with no symmetry number or entropy of conformers, so values are for one bond. Changes of conformer and of hydrogen bonds, the moves of protons away from an intermediate's centre or within the reactants' and products' complexes, and a metal's uptake of water are all taken to be fast.", "barriers_and_rates": "The barrier is the largest rise in free energy along the path, from the separate reactants, their complex, or any intermediate that is reached before that rise's top. B3LYP-D4, with estimated thermal terms, judges which minima off the path are so reached. But where such a minimum seemed deep enough to raise the barrier, and its way in lay within about 30 kJ/mol of that top, ωB97M-V at 25 °C settles it for all methods. Every method's barrier is along the path that is lowest by ωB97M-V, which needn't be its own lowest. Rates are Eyring's, with no tunnelling or recrossing. The continuum is that of pure water at 25 °C at every temperature, which is a rough stand-in for a hot or concentrated bath, and its own entropy is counted in the energy. Bringing molecules together costs a gas's entropy here, so a barrier from the separate reactants probably grows too fast with temperature, by roughly 15 kJ/mol in 100 K, and these rates give no reliable activation energy."}, "known_errors": "These calculations missed their check against measurements, in every method. On 31 measured rates of molecules in water, ωB97M-V's barriers are 13 kJ/mol (17%) off on average, which is over a hundredfold in rate. It orders 49 of 53 clearly different pairs of molecules' rates rightly, but its differences are about as far off as the measured ones are large. Against 19 etch rates of Si, Ge and their compounds, each taken as one site's barrier, it's 27 kJ/mol (30%) off, and orders only 16 of 21 clear pairs rightly, so it doesn't predict selectivities. Its 22 activation energies are 30 kJ/mol (51%) too low on average. No molecule tested an oxidation, fluoride's attack on Si, or any bond of Si or Ge but Si–O, and nothing tested HfO₂, ZrO₂, a low-k film or any III–V compound but AlN. For metals, ωB97M-V's barriers are 15 kJ/mol (29%) too low on average for eight exchanges on dissolved Al and Ga. Against nine etch rates of metals' oxides they are 44 (54%) too low, and order only 8 of 14 clear pairs rightly. In our own tests, three new searches in place of the one, with an earlier and less thorough way of following them up, moved 102 barriers by 4 kJ/mol (6%) on average, 13 of them by over 10, and by at most 26. Converging and vibrating the structures again in a triple-zeta basis on every atom moved 21 smaller cases' barriers by 1.2 kJ/mol (1.4%) on average, and by at most 4. The forces leave out the grid's response. Adding it, on a finer grid, moved 34 structures' free energies by 0.3 kJ/mol on average (0.4% of a typical barrier), and by at most 3.", "separate_reactants": {"about": "The zero of every level is the cluster alone at 1 mol/L, and the etchant together with its waters at 1 mol/L, each in the continuum. That leaves out the coming together of Br⁻ and H₃O⁺ from a dilute bath, whose free energy is +25 kJ/mol by ωB97M-V at 1 mol/L, from three waters round each. Its metal has taken up no more water there, so the other levels include any that it then binds.", "cluster": {"centre": "In2", "centre's_charge": 1.06, "centre's_neighbours": [{"atoms": "In2–As5", "group": "AsH₂, which leaves", "length_ang": 2.589, "bond_order": 0.97, "charge": -0.1}, {"atoms": "In2–O1", "group": "OH₂", "length_ang": 2.302, "bond_order": 0.25, "charge": -0.72, "hydrogen_bonds_accepted": 0, "angle_from_the_leaving_atom": 106}, {"atoms": "In2–Cl3", "group": "Cl", "length_ang": 2.446, "bond_order": 0.67, "charge": -0.55, "hydrogen_bonds_accepted": 0, "angle_from_the_leaving_atom": 126}, {"atoms": "In2–Cl4", "group": "Cl", "length_ang": 2.449, "bond_order": 0.67, "charge": -0.55, "hydrogen_bonds_accepted": 0, "angle_from_the_leaving_atom": 123}], "highest_filled_eV": -9.009, "lowest_empty_eV": 0.092}, "etchant_with_its_waters": {"molecules": "Br⁻ + H₃O⁺ + 2 H₂O", "highest_filled_eV": -9.061}}, "mechanism": "binding first: the metal takes a new group, beside its waters or in place of one, and the bond breaks afterwards", "lowest_path_found": [{"point": "the reactants' complex", "molecules": "AsInH₄OCl₂ + Br⁻ + H₃O⁺ + 2 H₂O", "free_energy_at_25_C_kJ_per_mol": {"ωB97M-V": 16.5, "PBE0-D3(BJ)": 11.6, "r²SCAN-D4": 15.2, "LC-ωPBE-D3(BJ)": 15.7, "ωB97M-V in C-PCM": 20.7}, "energy_without_thermal_terms_by_ωB97M-V_kJ_per_mol": -46.0, "centre": "In2", "centre's_charge": 1.02, "centre's_neighbours": [{"atoms": "In2–As5", "group": "AsH₂, which leaves", "length_ang": 2.588, "bond_order": 0.97, "charge": -0.1}, {"atoms": "In2–O1", "group": "OH₂", "length_ang": 2.252, "bond_order": 0.3, "charge": -0.74, "hydrogen_bonds_accepted": 0, "angle_from_the_leaving_atom": 111}, {"atoms": "In2–Cl3", "group": "Cl", "length_ang": 2.505, "bond_order": 0.59, "charge": -0.54, "hydrogen_bonds_accepted": 2, "angle_from_the_leaving_atom": 116}, {"atoms": "In2–Cl4", "group": "Cl", "length_ang": 2.439, "bond_order": 0.69, "charge": -0.53, "hydrogen_bonds_accepted": 0, "angle_from_the_leaving_atom": 130}]}, {"point": "saddle 1", "what": "Between the two ends of its descents, In2–Br6 forms.", "unstable_mode_per_cm": "44i", "that_mode_mostly_changes": ["In2–Br6"], "free_energy_at_25_C_kJ_per_mol": {"ωB97M-V": 28.6, "PBE0-D3(BJ)": 25.9, "r²SCAN-D4": 27.8, "LC-ωPBE-D3(BJ)": 28.3, "ωB97M-V in C-PCM": 32.7}, "energy_without_thermal_terms_by_ωB97M-V_kJ_per_mol": -38.2, "centre": "In2", "centre's_charge": 0.94, "centre's_neighbours": [{"atoms": "In2–As5", "group": "AsH₂, which leaves", "length_ang": 2.593, "bond_order": 0.96, "charge": -0.09}, {"atoms": "In2–O1", "group": "OH₂", "length_ang": 2.333, "bond_order": 0.23, "charge": -0.69, "hydrogen_bonds_accepted": 1, "angle_from_the_leaving_atom": 119}, {"atoms": "In2–Cl3", "group": "Cl", "length_ang": 2.434, "bond_order": 0.7, "charge": -0.52, "hydrogen_bonds_accepted": 0, "angle_from_the_leaving_atom": 135}, {"atoms": "In2–Cl4", "group": "Cl", "length_ang": 2.534, "bond_order": 0.55, "charge": -0.57, "hydrogen_bonds_accepted": 1, "angle_from_the_leaving_atom": 108}, {"atoms": "In2–Br6", "group": "Br", "length_ang": 3.305, "bond_order": 0.23, "charge": -0.7, "hydrogen_bonds_accepted": 2, "angle_from_the_leaving_atom": 85}]}, {"point": "intermediate 1", "what": "an intermediate with the bond whole, and a new group other than water on the metal", "molecules": "AsInH₂BrCl₂⁻ + H₃O⁺ + 3 H₂O", "free_energy_at_25_C_kJ_per_mol": {"ωB97M-V": -12.9, "PBE0-D3(BJ)": -21.2, "r²SCAN-D4": -14.9, "LC-ωPBE-D3(BJ)": -17.4, "ωB97M-V in C-PCM": -9.2}, "energy_without_thermal_terms_by_ωB97M-V_kJ_per_mol": -72.0, "centre": "In2", "centre's_charge": 0.85, "centre's_neighbours": [{"atoms": "In2–As5", "group": "AsH₂, which leaves", "length_ang": 2.6, "bond_order": 0.93, "charge": -0.13}, {"atoms": "In2–Cl3", "group": "Cl", "length_ang": 2.522, "bond_order": 0.55, "charge": -0.53, "hydrogen_bonds_accepted": 2, "angle_from_the_leaving_atom": 114}, {"atoms": "In2–Cl4", "group": "Cl", "length_ang": 2.495, "bond_order": 0.59, "charge": -0.55, "hydrogen_bonds_accepted": 1, "angle_from_the_leaving_atom": 114}, {"atoms": "In2–Br6", "group": "Br", "length_ang": 2.601, "bond_order": 0.72, "charge": -0.49, "hydrogen_bonds_accepted": 0, "angle_from_the_leaving_atom": 124}], "imaginary_modes_counted_as_real_per_cm": ["24i"]}, {"point": "saddle 2", "what": "Between the two ends of its descents, H20 moves from O9 to As5.", "unstable_mode_per_cm": "715i", "that_mode_mostly_changes": ["O9–H20", "As5–H20"], "free_energy_at_25_C_kJ_per_mol": {"ωB97M-V": 37.9, "PBE0-D3(BJ)": 25.0, "r²SCAN-D4": 30.8, "LC-ωPBE-D3(BJ)": 19.4, "ωB97M-V in C-PCM": 46.7}, "energy_without_thermal_terms_by_ωB97M-V_kJ_per_mol": -10.8, "centre": "In2", "centre's_charge": 0.95, "centre's_neighbours": [{"atoms": "In2–As5", "group": "AsH₃, which leaves", "length_ang": 2.595, "bond_order": 0.77, "charge": 0.17}, {"atoms": "In2–Cl3", "group": "Cl", "length_ang": 2.458, "bond_order": 0.63, "charge": -0.52, "hydrogen_bonds_accepted": 1, "angle_from_the_leaving_atom": 112}, {"atoms": "In2–Cl4", "group": "Cl", "length_ang": 2.456, "bond_order": 0.63, "charge": -0.53, "hydrogen_bonds_accepted": 1, "angle_from_the_leaving_atom": 111}, {"atoms": "In2–Br6", "group": "Br", "length_ang": 2.57, "bond_order": 0.77, "charge": -0.46, "hydrogen_bonds_accepted": 0, "angle_from_the_leaving_atom": 118}], "other_changing_bonds": [{"atoms": "As5–H20", "length_ang": 1.646, "bond_order": 0.69}, {"atoms": "O9–H20", "length_ang": 1.427, "bond_order": 0.25}]}, {"point": "intermediate 2", "what": "an intermediate with the bond whole, and a new group other than water on the metal", "molecules": "AsInH₇O₂BrCl₂ + 2 H₂O", "free_energy_at_25_C_kJ_per_mol": {"ωB97M-V": -10.8, "PBE0-D3(BJ)": 5.4, "r²SCAN-D4": -1.9, "LC-ωPBE-D3(BJ)": -21.3, "ωB97M-V in C-PCM": -11.4}, "energy_without_thermal_terms_by_ωB97M-V_kJ_per_mol": -64.9, "centre": "In2", "centre's_charge": 1.04, "centre's_neighbours": [{"atoms": "In2–As5", "group": "AsH₃, which leaves", "length_ang": 2.777, "bond_order": 0.49, "charge": 0.29}, {"atoms": "In2–O1", "group": "OH₂", "length_ang": 2.323, "bond_order": 0.25, "charge": -0.75, "hydrogen_bonds_accepted": 0, "angle_from_the_leaving_atom": 83}, {"atoms": "In2–Cl3", "group": "Cl", "length_ang": 2.527, "bond_order": 0.56, "charge": -0.56, "hydrogen_bonds_accepted": 1, "angle_from_the_leaving_atom": 93}, {"atoms": "In2–Cl4", "group": "Cl", "length_ang": 2.484, "bond_order": 0.62, "charge": -0.57, "hydrogen_bonds_accepted": 0, "angle_from_the_leaving_atom": 167}, {"atoms": "In2–Br6", "group": "Br", "length_ang": 2.653, "bond_order": 0.65, "charge": -0.54, "hydrogen_bonds_accepted": 0, "angle_from_the_leaving_atom": 91}, {"atoms": "In2–O9", "group": "OH₂", "length_ang": 2.342, "bond_order": 0.23, "charge": -0.74, "hydrogen_bonds_accepted": 0, "angle_from_the_leaving_atom": 83}]}, {"point": "saddle 3", "what": "Between the two ends of its descents, In2–As5 breaks.", "unstable_mode_per_cm": "65i", "that_mode_mostly_changes": ["In2–As5"], "free_energy_at_25_C_kJ_per_mol": {"ωB97M-V": -2.4, "PBE0-D3(BJ)": 17.1, "r²SCAN-D4": 7.8, "LC-ωPBE-D3(BJ)": -7.3, "ωB97M-V in C-PCM": -10.8}, "energy_without_thermal_terms_by_ωB97M-V_kJ_per_mol": -49.2, "centre": "In2", "centre's_charge": 1.13, "centre's_neighbours": [{"atoms": "In2–As5", "group": "AsH₃, which leaves", "length_ang": 3.808, "bond_order": 0.09, "charge": 0.13}, {"atoms": "In2–O1", "group": "OH₂", "length_ang": 2.283, "bond_order": 0.27, "charge": -0.74, "hydrogen_bonds_accepted": 0, "angle_from_the_leaving_atom": 90}, {"atoms": "In2–Cl3", "group": "Cl", "length_ang": 2.43, "bond_order": 0.68, "charge": -0.54, "hydrogen_bonds_accepted": 0, "angle_from_the_leaving_atom": 169}, {"atoms": "In2–Cl4", "group": "Cl", "length_ang": 2.47, "bond_order": 0.64, "charge": -0.55, "hydrogen_bonds_accepted": 0, "angle_from_the_leaving_atom": 74}, {"atoms": "In2–Br6", "group": "Br", "length_ang": 2.579, "bond_order": 0.74, "charge": -0.48, "hydrogen_bonds_accepted": 0, "angle_from_the_leaving_atom": 81}, {"atoms": "In2–O9", "group": "OH₂", "length_ang": 2.222, "bond_order": 0.31, "charge": -0.73, "hydrogen_bonds_accepted": 0, "angle_from_the_leaving_atom": 67}]}, {"point": "the products' complex", "molecules": "InH₆O₃BrCl₂ + AsH₃ + H₂O", "free_energy_at_25_C_kJ_per_mol": {"ωB97M-V": -13.7, "PBE0-D3(BJ)": 11.4, "r²SCAN-D4": -2.5, "LC-ωPBE-D3(BJ)": -14.6, "ωB97M-V in C-PCM": -20.0}, "energy_without_thermal_terms_by_ωB97M-V_kJ_per_mol": -65.9, "centre": "In2", "centre's_charge": 1.16, "centre's_neighbours": [{"atoms": "In2–As5", "group": "AsH₃, which leaves", "length_ang": 4.828, "bond_order": 0, "charge": 0.12}, {"atoms": "In2–O1", "group": "OH₂", "length_ang": 2.323, "bond_order": 0.24, "charge": -0.72, "hydrogen_bonds_accepted": 0}, {"atoms": "In2–Cl3", "group": "Cl", "length_ang": 2.471, "bond_order": 0.63, "charge": -0.57, "hydrogen_bonds_accepted": 0}, {"atoms": "In2–Cl4", "group": "Cl", "length_ang": 2.475, "bond_order": 0.62, "charge": -0.57, "hydrogen_bonds_accepted": 0}, {"atoms": "In2–Br6", "group": "Br", "length_ang": 2.621, "bond_order": 0.68, "charge": -0.52, "hydrogen_bonds_accepted": 0}, {"atoms": "In2–O8", "group": "OH₂", "length_ang": 2.298, "bond_order": 0.26, "charge": -0.73, "hydrogen_bonds_accepted": 0}, {"atoms": "In2–O9", "group": "OH₂", "length_ang": 2.318, "bond_order": 0.25, "charge": -0.74, "hydrogen_bonds_accepted": 0}], "imaginary_modes_counted_as_real_per_cm": ["27i"]}], "barrier": {"at_25_C_kJ_per_mol": {"ωB97M-V": 50.8, "PBE0-D3(BJ)": 46.2, "r²SCAN-D4": 45.7, "LC-ωPBE-D3(BJ)": 36.8, "ωB97M-V in C-PCM": 56.0}, "range_over_the_methods_kJ_per_mol": 19.2, "that_range_as_percent_of_ωB97M-V's_barrier": 38, "by_ωB97M-V_it_runs": "from intermediate 1 to saddle 2", "its_parts_by_ωB97M-V_kJ_per_mol": {"energy_in_a_vacuum": 61.3, "the_continuum": -0.1, "zero_point_energy": -11.7, "thermal_enthalpy": -1.4, "minus_T_times_entropy": 2.6}, "the_same_rise_by_the_structures'_B3LYP-D4_kJ_per_mol": 45.5}, "rates": [{"celsius": 25, "barrier_by_ωB97M-V_kJ_per_mol": 50.8, "log10_of_the_rate_per_second_with_1_mol_per_L_of_etchant_with_its_parts_together": {"ωB97M-V": 3.9, "PBE0-D3(BJ)": 4.7, "r²SCAN-D4": 4.8, "LC-ωPBE-D3(BJ)": 6.3, "ωB97M-V in C-PCM": 3.0}}, {"celsius": 80, "barrier_by_ωB97M-V_kJ_per_mol": 51.1, "log10_of_the_rate_per_second_with_1_mol_per_L_of_etchant_with_its_parts_together": {"ωB97M-V": 5.3, "PBE0-D3(BJ)": 6.0, "r²SCAN-D4": 6.1, "LC-ωPBE-D3(BJ)": 7.0, "ωB97M-V in C-PCM": 4.5}}], "net_reaction": {"about": "That bond's reaction with the neutral reagent, between separate molecules in the continuum with no explicit water, each at 1 mol/L but for water, which is pure. Against eight measured equilibria, ωB97M-V's net reactions are 28 kJ/mol (109%) too favourable for the four in which HF replaces a borate's OH, and 6 (47%) off on average for the rest.", "smiles": "Br + [OH2]->[In]([Cl])([Cl])[AsH2] >> [AsH3] + [OH2]->[In]([Cl])([Cl])[Br]", "free_energy_at_25_C_kJ_per_mol": {"ωB97M-V": -44.5, "PBE0-D3(BJ)": -38.6, "r²SCAN-D4": -42.3, "LC-ωPBE-D3(BJ)": -48.9, "CCSD(T)": -45.9, "ωB97M-V in C-PCM": -43.4}, "energy_without_thermal_terms_by_ωB97M-V_kJ_per_mol": -44.4}, "starts_in_the_search": 10453, "series": ["InCl₂(H₂O) bound to an element of group V, in which what changes is the group that leaves", "InCl₂(H₂O)–AsH₂ with each etchant"], "structures_ang": {"the separate cluster": ["O -0.524 0.337 1.887", "In -0.315 -0.318 -0.310", "Cl -2.644 0.246 -0.800", "Cl -0.391 -2.733 0.087", "As 1.775 0.906 -1.223", "H 0.308 0.276 2.389", "H -1.181 -0.153 2.412", "H 0.927 1.670 -2.238", "H 2.046 -0.232 -2.205"], "the reactants' complex": ["O -1.466 0.896 -0.777", "In -1.536 -1.303 -0.292", "Cl -1.002 -1.171 2.152", "Cl -3.971 -1.431 -0.229", "As 0.161 -2.611 -1.742", "Br 1.058 1.621 -2.706", "O -0.453 2.014 1.514", "O 2.068 -0.979 1.006", "O 1.820 1.458 0.364", "H -1.237 1.442 0.015", "H -0.748 1.094 -1.436", "H -0.623 -2.300 -3.014", "H -0.587 -3.923 -1.513", "H 1.626 1.514 -0.626", "H -0.621 2.856 1.966", "H -0.650 1.308 2.159", "H 1.986 -1.529 0.206", "H 1.245 -1.157 1.506", "H 1.955 0.450 0.602", "H 0.975 1.751 0.845"], "saddle 1": ["O 0.108 -1.618 -1.270", "In -0.607 0.576 -1.615", "Cl -1.641 0.248 -3.793", "Cl 1.764 1.049 -2.377", "As -1.090 2.065 0.452", "Br -2.857 -1.448 -0.287", "O 2.401 1.028 0.775", "O 1.296 -1.249 1.121", "O -0.915 -0.964 2.344", "H -0.738 -2.081 -1.052", "H 0.508 -2.079 -2.029", "H -0.469 3.282 -0.233", "H -2.489 2.406 -0.055", "H 1.746 -0.323 1.024", "H 1.832 1.717 1.158", "H 2.322 1.153 -0.196", "H -1.572 -1.128 1.624", "H 0.989 -1.496 0.205", "H -1.008 -0.015 2.536", "H 0.419 -1.123 1.666"], "intermediate 1": ["O -1.803 0.515 1.255", "In 1.972 -0.197 -1.044", "Cl 1.541 -1.882 0.781", "Cl 2.235 1.855 0.350", "As 0.061 -0.047 -2.799", "Br 4.440 -0.759 -1.643", "O 0.103 0.102 2.939", "O -0.900 2.366 -0.282", "O -1.621 -1.732 0.001", "H -1.793 -0.354 0.712", "H -0.968 2.021 -1.190", "H 1.047 0.162 -3.946", "H 0.054 -1.563 -2.983", "H -0.679 -1.948 0.159", "H -1.084 0.385 1.974", "H 0.670 -0.507 2.423", "H -1.469 1.266 0.635", "H 0.063 2.362 -0.098", "H -0.173 -0.407 3.718", "H -1.697 -1.639 -0.963"], "saddle 2": ["O 0.835 1.178 -1.737", "In 1.361 -2.332 0.583", "Cl 3.014 -1.002 -0.657", "Cl -0.052 -3.284 -1.186", "As -0.052 -0.888 2.212", "Br 2.674 -4.320 1.545", "O -1.507 -0.336 -1.681", "O -0.267 2.846 0.192", "O -2.056 0.869 0.695", "H 1.154 1.556 -2.572", "H -1.497 1.681 0.558", "H 0.919 -0.110 3.053", "H -0.641 -1.832 3.220", "H 1.554 0.589 -1.431", "H -1.200 -1.252 -1.547", "H -0.677 0.179 -1.808", "H -0.600 3.652 -0.232", "H 0.190 2.347 -0.525", "H -1.975 0.386 -0.172", "H -1.176 0.073 1.488"], "intermediate 2": ["O -0.174 1.353 0.444", "In -1.029 0.100 -1.315", "Cl -3.262 0.020 -0.133", "Cl -1.411 2.232 -2.531", "As -0.020 -2.026 0.159", "Br -1.599 -1.527 -3.332", "O -1.656 0.582 2.591", "O 2.468 0.546 0.325", "O 1.186 0.251 -2.060", "H 0.776 1.117 0.561", "H -0.623 1.123 1.298", "H 1.245 -2.666 -0.346", "H 0.352 -1.773 1.594", "H 2.705 -0.281 0.774", "H -2.014 1.312 3.120", "H -2.380 0.337 1.980", "H -0.898 -3.240 0.309", "H 3.220 1.144 0.466", "H 1.788 0.365 -1.283", "H 1.327 1.032 -2.621"], "saddle 3": ["O 0.791 -2.000 0.317", "In 1.237 -0.847 -1.603", "Cl 1.594 -2.932 -2.799", "Cl 1.021 0.801 -3.430", "As -0.011 2.367 0.012", "Br 3.458 -0.023 -0.582", "O -2.168 -0.568 0.844", "O 0.153 -0.348 2.328", "O -0.979 -0.752 -1.490", "H 0.615 -1.419 1.107", "H 1.512 -2.596 0.579", "H -0.655 3.258 1.072", "H -1.227 2.430 -0.904", "H 0.530 0.536 2.179", "H -2.696 0.244 0.886", "H -1.446 -0.441 1.500", "H 0.685 3.536 -0.676", "H 0.327 -0.565 3.258", "H -1.420 -0.673 -0.582", "H -1.322 -0.011 -2.017"], "the products' complex": ["O -0.787 0.745 -1.619", "In -1.712 0.870 0.508", "Cl -1.016 3.241 0.539", "Cl -3.917 1.068 -0.598", "As 2.677 1.325 -1.453", "Br -2.476 0.524 2.991", "O 0.301 -2.419 1.386", "O 0.424 0.298 1.134", "O -1.855 -1.403 0.078", "H -0.925 -0.133 -2.013", "H 0.185 0.876 -1.618", "H 3.811 0.330 -1.640", "H 3.520 2.336 -0.693", "H 0.524 -0.678 1.267", "H 0.212 -2.792 2.278", "H 0.925 -2.998 0.921", "H 2.880 1.992 -2.804", "H 1.085 0.542 0.458", "H -1.154 -1.919 0.551", "H -2.703 -1.803 0.327"]}, "run_times": ["search by a learned potential (OrbMol-v2) plus a model of solvation, 6 runs (11 to 20 atoms): 127 to 1,083 s each on 16 vCPUs (AMD EPYC, Intel Xeon).", "convergence of saddles, with the descents to their ends, by B3LYP-D4 in C-PCM water, in PySCF, 3 runs (20 atoms): 505 to 1,032 s each on 8 vCPUs (AMD EPYC, Intel Xeon).", "relaxation of the lowest candidates by B3LYP-D4 in C-PCM water, in PySCF, 4 runs (20 atoms): 504 to 726 s each on 8 vCPUs (AMD EPYC, Intel Xeon).", "vibrations by B3LYP-D4 in C-PCM water, in PySCF, 7 runs (20 atoms): 670 to 1,085 s each on 16 vCPUs (AMD EPYC, Intel Xeon).", "def2-TZVPD single points in PySCF, in four functionals in SMD water, and in ωB97M-V also in C-PCM and a vacuum, 12 runs (2 to 20 atoms): 16 to 950 s each on 4 vCPUs (AMD EPYC, Intel Xeon).", "search by a learned potential (OrbMol-v2) plus a model of solvation, 4 runs (2 to 9 atoms): 15 to 188 s each on 4 vCPUs (AMD EPYC).", "relaxation of the lowest candidates by B3LYP-D4 in C-PCM water, in PySCF, 5 runs (2 to 11 atoms): 16 to 174 s each on 4 vCPUs (AMD EPYC).", "vibrations by B3LYP-D4 in C-PCM water, in PySCF, 5 runs (2 to 11 atoms): 7 to 268 s each on 4 vCPUs (AMD EPYC, Intel Xeon)."]}